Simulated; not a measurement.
{"formula": "Na2PtS3", "space_group": "C2/m", "property": "effective masses", "method": {"name": "r²SCAN without spin–orbit coupling or phonons, as the bare bands' conductivity masses, averaged over each edge's carriers at 300 K", "program": "The DFT code and BoltzTraP2 26.3.1", "known_error": "We have no test on bands as narrow as its holes', whose masses depend strongly on the functional, and whose real carriers often hop as small polarons, while in our tests the electrons' masses of 12 semiconductors were 8% off HSE06's."}, "notes": ["A carrier's mass is the harmonic mean over directions.", "The distance to the next band is the least at one k-point, among the states within 0.1 eV of the edge.", "Spin–orbit coupling on its heavy atoms can change the masses markedly.", "Coordinates of k are in the reciprocal axes of the conventional cell.", "The remaining notes are on the crystal's structure and ground state.", "The gap in r²SCAN is typically 20 to 30% too narrow, by our tests."], "caution": "Some of these results are doubtful; see the notes after them.", "values": {"electron_mass_mₑ": 0.98, "electron_masses_by_direction_mₑ": {"at 9° from [101]": 0.56, "along b": 1.2, "at 13° from [10−1]": 2.3}, "electron_density_of_states_mass_mₑ": 1.6, "effective_density_of_conduction_states_at_300_K_per_cm3": 5.1e+19, "conduction_bottom_at": "near k = (0.14, 1, 0.38)", "distance_to_the_next_conduction_band_eV": 0.16, "hole_mass_mₑ": 4.8, "hole_masses_by_direction_mₑ": {"at 14° from a": 4.1, "at 14° from the normal to the ab plane": 5.2, "along b": 5.3}, "hole_density_of_states_mass_mₑ": 7.1, "effective_density_of_valence_states_at_300_K_per_cm3": 4.8e+20, "valence_top_at": "zone-boundary point k = (0, 1, 0)", "distance_to_the_next_valence_band_eV": 0.09}, "structure": {"cell": {"a": 6.408, "b": 11.11, "c": 6.815, "beta": 108.61}, "sites": [["Na", "2a", 0, 0, 0], ["Na", "2d", 0, 0.5, 0.5], ["Na", "4g", 0, 0.3441, 0], ["Pt", "4h", 0, 0.1671, 0.5], ["S", "4i", 0.1998, 0, 0.7039], ["S", "8j", 0.2456, 0.1858, 0.2955]], "relaxed_in": "r²SCAN", "starting_structure": "a calculated one from the Open Quantum Materials Database"}, "ground_state": {"method": "r²SCAN", "program": "dft", "energy_above_hull_meV_per_atom": 0, "magnetic_order": "none"}, "notes_on_the_results": {"notes": ["HSE06 puts the valence top near k = (0, 0.5, 0), so the holes' masses may differ from these."]}, "run_times": {"this_property": ["r²SCAN single point with band energies, 5 runs (12 atoms, 36 k-points): from 3 s (bands at 77 k-points) to 14 s (bands at 248 k-points) on 16 vCPUs, summing to 43 s.", "r²SCAN single point with band energies (12 atoms, 36 k-points, bands at 2 k-points): 8 s on 4 vCPUs (Intel Xeon).", "BoltzTraP2, band interpolation and Boltzmann transport (12 atoms, 5 bands, 575 irreducible k-points): 8 s on 4 vCPUs (Intel Xeon).", "Together these used 13 vCPU-minutes."]}}